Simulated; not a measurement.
{"formula": "In2TeO6", "space_group": "P321", "property": "orbital make-up of the electronic states", "method": {"name": "r²SCAN, with Löwdin's projections of the states", "program": "our DFT code", "known_error": "In our tests on 61 crystals, our DFT code and VASP agreed within 0.05 eV on a centre and 1 point on a share nine times in ten, but another choice of orbitals often changes a share by 10 to 60% of itself, and typically moves a centre by 0.1 eV, or by 0.3 for an early metal's d and 0.7 for a metal's p."}, "notes": ["Our DFT code projects the states on free atoms' orbitals, made orthogonal by Löwdin's method, and our own script averages over energy, so counts and shares are approximate.", "A shell's centre is the mean energy of the middle 80% of its filled states, over all its element's atoms, and its marks are the means around their 10% and 90% points. Its count includes its share of the bonds, so a formally empty shell has one too.", "What a shell has below the lowest energy that is counted, as in the 2s bands of N, O and F, is left out, so its count can be short.", "Energies are from the valence-band top, and states are counted down to −12 eV, or −17 for In 5s and Te 5s. A shell may have gaps between its marks, so its centre is a mean and needn't be a level. Weight in a distant band can pull a mark far out, and the centre too.", "The shares of the highest filled and the lowest empty state are means over any states that are degenerate with them. Those within 0.3 eV can differ, since a flatter band nearby can outweigh that state.", "The rest of the states lies in shells that aren't named, such as most elements' outer s, or in no orbital, as between the atoms.", "These states are calculated without spin–orbit coupling, which would split In 5p and Te 5p.", "The remaining notes are on the crystal's structure and ground state.", "The gap of an oxide of Zn, Cd, In or tetravalent Sn in r²SCAN is often half the real one."], "values": {"filled_shells": {"In 5s": {"electrons_per_atom": 0.5, "centre_eV": -4.94, "lower_mark_eV": -7.0, "upper_mark_eV": -2.9}, "In 5p": {"electrons_per_atom": 0.7, "centre_eV": -3.18, "lower_mark_eV": -5.6, "upper_mark_eV": -1.5}, "Te 5s": {"electrons_per_atom": 0.7, "centre_eV": -9.02, "lower_mark_eV": -10.6, "upper_mark_eV": -8.3}, "Te 5p": {"electrons_per_atom": 1.2, "centre_eV": -4.96, "lower_mark_eV": -5.9, "upper_mark_eV": -3.3}, "O 2p": {"electrons_per_atom": 5.0, "centre_eV": -2.13, "lower_mark_eV": -5.3, "upper_mark_eV": -0.3}}, "shares_within_0.3_eV_of_the_valence_band_top_percent": {"O 2p": 97, "the rest": 2}, "shares_within_0.3_eV_of_the_conduction_band_bottom_percent": {"In 5s": 44, "Te 5s": 16, "O 2p": 14, "In 5p": 2, "the rest": 25}, "shares_of_the_highest_filled_state_percent": {"O 2p": 98, "the rest": 2}, "shares_of_the_lowest_empty_state_percent": {"In 5s": 48, "Te 5s": 16, "O 2p": 9, "the rest": 26}}, "structure": {"cell": {"a": 8.924, "c": 4.844}, "sites": [["In", "3e", 0.3698, 0, 0], ["In", "3f", 0.7064, 0, 0.5], ["Te", "1a", 0, 0, 0], ["Te", "2d", "1/3", "2/3", 0.4912], ["O", "6g", 0.0864, 0.2058, 0.2195], ["O", "6g", 0.1285, 0.5887, 0.2675], ["O", "6g", 0.2207, 0.46, 0.7148]], "relaxed_in": "r²SCAN", "starting_structure": "a calculated one from the Materials Project"}, "ground_state": {"method": "r²SCAN", "program": "our DFT code", "energy_above_hull_meV_per_atom": 0, "magnetic_order": "none"}, "notes_on_the_results": {"notes": ["The remaining notes are on the crystal's structure and ground state.", "An estimate puts this formula's other structure higher. It rests on a stored DFT result in our DFT code's r²SCAN+rVV10, shifted by a fit to the scale of our DFT code's r²SCAN. Only the shift depends on a structure that a learned potential relaxed."]}, "run_times": {"this_property": ["Our DFT code, r²SCAN single point with density of states (27 atoms, 80 k-points, 588-point k-mesh for the density of states): 47 s on 16 vCPUs (AMD EPYC)."]}}